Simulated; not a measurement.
{"material": "Pbca HfO₂(010) on P4₂/mnm MoO₂(100), which rearranged", "what": "A dielectric film's permittivity, and the inverse capacitance of its ideal interface, calculated in r²SCAN+rVV10", "check_against_measurements": "The interface capacitance from this method failed its check against measurements, so it is only an ideal, abrupt interface's and shouldn't be taken for a real device's. On six measured capacitors it did worse than guessing, being about 60 m²/F too low for two of amorphous Al₂O₃, for which sapphire stood in, and from 7 too low to 9 too high for the others. The permittivities were far better than guessing, but also missed the bars that were set beforehand: the static one through a few crystals with soft modes, and the electronic one narrowly.", "cell": {"method": "Both lattices are from r²SCAN+rVV10 in VASP, and the electrode is strained to fit the film. This is the pair's smallest fit, whose faces needn't be those that would grow. The learned potential PET-MAD, with D3's dispersion, relaxed 32 placings and chose the endings and how the two lie. r²SCAN+rVV10 in our DFT code then relaxed the stack to 0.01 eV/Å, within any symmetry that it nearly had, and with the electrode's last 3 Å held where that potential left it. The DFT runs have no spin. It wasn't searched for unstable modes, and nothing tests whether the two would react.", "film": {"bulk_lattice_lengths_A": [5.037, 9.968, 5.214], "atoms": 72, "thickness_between_outer_atoms_A": 29.9, "plane_at_the_interface_before_relaxing": "2 O"}, "electrode": {"bulk_lattice_lengths_A": [4.912, 4.912, 2.706], "atoms": 30, "thickness_between_outer_atoms_A": 12.5, "plane_at_the_interface_before_relaxing": "2 O", "strain_in_the_plane": "+2.5% and −3.6%"}, "shortest_distance_across": "2.01 Å, from the electrode's O to the film's Hf"}, "warnings": ["Some of these results are doubtful; see the notes after them."], "definitions": "The permittivity is along the film's normal. For a film of thickness t, 1/C per area is t/(ε ε₀) plus this one interface's inverse capacitance, and a capacitor's other interface adds its own. t counts from where the film would begin if all its atoms had the density of its middle, and each Å by which that plane is moved into the film adds 11.29/ε m²/F. A negative value only means that the film acts thinner than t. The added oxide thickness is the same quantity in Å of SiO₂. The electrode's imperfect screening is included. A small part of that, the Fermi level's rise within its bands, was worked out from its levels outside the program. Here t counts from -0.06 Å above the electrode's highest atom. Our DFT code's own output counts t from the input's dielectric_boundary, midway between the two sides, and lacks that small part, so it prints another value.", "with_relaxed_ions": {"method": "r²SCAN+rVV10, on 5×5 k-points with 0.15 eV of Gaussian smearing. A charged sheet over the film draws in 3×10¹² electrons per cm², and the values come from a straight line through the potential's change in the film. The ions relax in its field, at 0 K, with the film free along its normal and in shear but clamped in its plane. Constant forces cancel those that the first relaxation left.", "program": "Our DFT code (PAW, 500 eV)", "known_error": "The permittivity was a median of 4% from measurements at room temperature, on 39 crystals, but four of the five measured above 30 came out 18 to 110% too high. The inverse capacitance failed its check, and in trials on about 40 stacks a thicker film, a tighter relaxation or an electrode's finer k-mesh moved it by up to 0.8 m²/F, but for one that then fell into another structure.", "errors_from_the_lines_bend_and_any_leak_alone": {"permittivity": 0.06, "inverse_capacitance_m2_per_F": 0.02}, "static_permittivity": 22.6, "inverse_interface_capacitance_m2_per_F": 1.0, "added_oxide_thickness_A": 0.3}, "with_frozen_ions": {"method": "r²SCAN+rVV10, on 5×5 k-points with 0.15 eV of Gaussian smearing. A charged sheet over the film draws in 3×10¹² electrons per cm², and the values come from a straight line through the potential's change in the film. The ions are frozen.", "program": "Our DFT code (PAW, 500 eV)", "known_error": "The permittivity was 5% too high on average, against 36 measured crystals. This inverse capacitance wasn't compared with measurements. A k-mesh twice as fine moved it by up to 0.3 m²/F on ten electrodes. VASP repeated it within 0.5 on five of the six stacks that had a value in both codes.", "errors_from_the_lines_bend_and_any_leak_alone": {"permittivity": 0.002, "inverse_capacitance_m2_per_F": 0.01}, "electronic_permittivity": 4.88, "inverse_interface_capacitance_m2_per_F": 2.8, "added_oxide_thickness_A": 1.0}, "bulk_crystal": {"method": "The dielectric response of the film's bulk crystal in r²SCAN+rVV10, along the film's normal, at 0 K and in a fixed cell", "program": "our DFT code", "known_error": "Against measurements, the electronic value was 5% too high on average (41 crystals). The static one was a median of 5% off (43), but up to 60% too high where a mode is soft, and over three times too high in rutile.", "pressure_at_this_lattice_GPa": 1.1, "static_permittivity": 22.4, "electronic_permittivity": 4.88}, "structure": {"about": "As relaxed above. The first 72 atoms are the film's.", "cell_in_the_plane_A": [[5.037, 0.0], [0.0, 5.214]], "symbols": "O O Hf Hf O O O O Hf Hf O O O O Hf Hf O O O O Hf Hf O O O O Hf Hf O O O O Hf Hf O O O O Hf Hf O O O O Hf Hf O O O O Hf Hf O O O O Hf Hf O O O O Hf Hf O O O O Hf Hf O O O Mo O O Mo O O Mo O O Mo O O Mo O O Mo O O Mo O O Mo O O Mo O O Mo O", "positions_A": "4.59 4.51 48.04; 2.07 3.47 48.04; 3.73 3.02 47.06; 1.21 4.95 47.06; 2.52 1.27 46.24; 5.04 1.49 46.24; 2.59 4.00 45.63; 0.07 3.98 45.63; 1.31 2.46 44.80; 3.82 0.31 44.80; 0.67 0.73 43.86; 3.19 2.03 43.86; 3.21 4.65 43.04; 0.70 3.32 43.04; 3.84 2.88 42.11; 1.32 5.10 42.11; 5.06 1.32 41.19; 2.54 1.45 41.19; 0.04 4.05 40.72; 2.56 3.93 40.72; 1.27 2.50 39.80; 3.79 0.26 39.80; 1.90 0.73 38.86; 4.41 2.04 38.86; 4.41 4.65 38.05; 1.90 3.33 38.05; 3.79 2.87 37.11; 1.27 5.11 37.11; 2.56 1.32 36.19; 0.05 1.44 36.19; 2.54 4.05 35.73; 5.06 3.93 35.73; 1.32 2.51 34.81; 3.84 0.26 34.81; 0.69 0.73 33.87; 3.21 2.04 33.87; 3.21 4.65 33.05; 0.69 3.34 33.05; 3.84 2.87 32.12; 1.32 5.11 32.12; 5.06 1.32 31.19; 2.54 1.45 31.20; 0.05 4.05 30.73; 2.57 3.93 30.73; 1.27 2.51 29.81; 3.79 0.26 29.81; 1.90 0.73 28.87; 4.42 2.04 28.87; 4.42 4.65 28.06; 1.90 3.34 28.06; 3.79 2.87 27.12; 1.27 5.12 27.12; 2.56 1.33 26.19; 0.06 1.45 26.19; 2.54 4.05 25.75; 5.06 3.94 25.73; 1.32 2.52 24.81; 3.83 0.25 24.80; 0.63 0.78 23.80; 3.17 2.03 23.85; 3.20 4.63 23.11; 0.68 3.36 23.06; 3.92 2.81 22.14; 1.31 5.15 22.09; 0.06 1.42 20.96; 2.61 1.31 21.12; 0.07 4.08 20.71; 2.61 3.86 20.92; 1.42 2.60 19.83; 3.64 0.08 19.64; 2.43 1.36 18.54; 0.22 2.70 18.15; 1.31 0.00 6.00; 1.17 3.91 7.38; 5.02 0.00 8.26; 2.59 3.91 8.57; 3.63 5.32 9.81; 4.71 3.91 10.75; 2.19 5.27 11.11; 1.13 3.83 12.14; 0.11 5.23 13.21; 2.55 3.96 13.46; 3.68 5.17 14.56; 4.77 4.00 15.74; 2.27 0.09 15.92; 1.15 4.15 17.06; 5.02 0.14 18.18; 1.31 2.61 6.00; 1.17 1.30 7.38; 5.02 2.61 8.26; 2.59 1.30 8.57; 3.65 2.50 9.75; 4.79 1.32 10.85; 2.26 2.62 11.03; 1.17 1.45 12.24; 0.03 2.67 13.30; 2.63 1.39 13.56; 3.63 2.79 14.67; 4.71 1.36 15.64; 2.19 2.73 16.02; 1.11 1.29 16.99; 2.43 4.04 18.53"}, "notes_on_the_results": {"warnings": ["The electrode's bonds have changed by 0.19 Å rms since it was joined, so it may no longer have the named structure.", "At the interface, 1 O of the electrode's atoms lost at least half of their bonds within it.", "The two sides' outermost atoms pass each other by 0.4 Å, so the interface isn't quite abrupt."]}, "run_times": ["structure search with the learned potential PET-MAD and D3 (102 atoms): 217 s on 16 vCPUs (AMD EPYC).", "r²SCAN+rVV10 relaxation of the stack in our DFT code (102 atoms): 594 s on 16 vCPUs (AMD EPYC).", "r²SCAN+rVV10 gating of the stack with frozen ions in our DFT code (102 atoms): 708 s on 16 vCPUs (AMD EPYC).", "r²SCAN+rVV10 gating of the stack with relaxed ions in our DFT code (102 atoms): 1,994 s on 32 vCPUs (AMD EPYC).", "r²SCAN+rVV10 dielectric response of the bulk crystal in our DFT code (24 atoms): 160 s on 16 vCPUs (AMD EPYC)."]}